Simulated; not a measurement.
{"material": "amorphous Nd₀.₉In₀.₁O₁.₅ on Ge", "family": "amorphous insulators on silicon, germanium and other cubic channels", "design": {"channel": "Ge", "host": "Nd", "guest": "In", "share": 0.1, "nitrogen": 0}, "what": "one periodic stack of amorphous Nd₀.₉In₀.₁O₁.₅ and Ge(001), with two interfaces", "formula": "In5Nd43Ge88O88", "method": "A stack is periodic, with two abrupt interfaces on Ge(001), and has no native oxide, interlayer, hydrogen or fixed charge. The insulator has just enough extra anions to take the electrons of the faces' cut bonds. The insulator was melted and quenched between the faces by the learned potential PET-MAD, with every mass set to 25 u, under restraints that keep the channel whole, its back bonds free of anions, the anions apart and the film unpolarised. Then r²SCAN relaxed it for up to about eight steps at one k-point, with the channel's inner planes held, and lined up the two sides by the potentials at their atoms. The insulator's edges are medians over 6 cells of the glass alone, which PET-MAD quenched and r²SCAN relaxed. They are from PBE0 with 1/ε∞ of exact exchange, in one snapshot of PET-MAD's zero-point and 300 K vibrations. The channel's edges are HSE06's at r²SCAN's lattice, with the valence edge raised as spin–orbit coupling raises r²SCAN's. The code is our DFT code, but for the channel's lattice and spin–orbit shift and the glass's ε∞, which are VASP's.", "check_against_measurements": {"summary": "This method failed its check, against internal photoemission from one group on 12 channels and photoemission from seven groups on silicon. Between channels, a change in the insulator's conduction edge over the channel's valence edge was 0.68 eV off (root mean square), where 0.5 was allowed and predicting no change gives 0.70. A change of insulator was 0.69 eV off for electrons, against 0.64, and 0.87 for holes, against 0.92. Without silica, both were about twice as far off as predicting no change. Against internal photoemission, the conduction edges of insulators other than silica lay 0.5 eV too low on silicon, on average, and 0.5 eV too high on germanium. Barriers for holes were 0.7 eV too high on average, and Al₂O₃'s and HfO₂'s on silicon 0.9 to 2.3 eV too high. Nine of the alloy channels weren't compared, SiGe among them. The channel's gap, which the barrier for electrons subtracts, is unchecked, as are the density, the permittivity and the bonds.", "properties": {}}, "known_limit": "Where our DFT code holds a lanthanide's 4f shell in the core, it uses pslibrary's PAW files with an added f projector. That projector was set by agreement with VASP, so a repeat in VASP isn't wholly independent.", "caveats": ["The potential feels no long-range field, and it sets where the ions near the interface end up, and so the interface's dipole. Melting eight pairs again in r²SCAN moved their mean barriers by up to 0.7 eV, and the standard errors leave that out.", "A stack has a gap if r²SCAN gives it over 0.3 eV at its one k-point. The others are averaged in, and the mean is unsound if they are the majority.", "The learned potential treated Nd as La. DFT has Nd with its 4f shell in the core, so the edges leave out any 4f levels.", "By our own rule, a cell is partly crystallised if its cations' strongest Bragg peak is over half a perfect crystal's. Glassy ones have 0.15 to 0.4 of it, and some lie between.", "The hybrid's gaps of these glasses can miss those of real films by about 2 eV either way. Silica's is 9.9 eV against a measured 8.9 (Afanas'ev and Stesmans, 2000)."], "this_stack": {"electron_barrier_ev": 1.901, "hole_barrier_ev": 2.033, "r2scan_gap_at_one_k_point_ev": 0.814}, "mean_of_all_stacks": {"electron_barrier_ev": 2.263, "hole_barrier_ev": 1.672, "percent_with_a_gap": 80.0}, "partly_crystallised": false, "strongest_bragg_peak_of_the_cations": 0.285, "mean_atom_of_the_channel_faces": {"bonds_to_insulator_anions": 2.0, "bonds_to_insulator_cations": 0.0, "bonds_along_the_face": 0.0, "share_with_under_four_bonds": 0.0}, "largest_force_left_ev_angstrom": 0.545, "quench_ps": 13.8, "structure_from_learned_potential": {"lattice_angstrom": [[11.361, 0.0, 0.0], [0.0, 11.361, 0.0], [0.0, 0.0, 34.61]], "sites_fractional": [["Ge", 0.0277, 0.0164, 0.4121], ["Ge", 0.237, 0.2371, 0.4111], ["Ge", 0.0091, 0.5197, 0.4058], ["Ge", 0.2347, 0.7314, 0.4172], ["Ge", 0.5063, 0.0139, 0.4089], ["Ge", 0.7228, 0.2293, 0.4061], ["Ge", 0.5274, 0.5113, 0.4138], ["Ge", 0.725, 0.7345, 0.4103], ["Ge", 0.1251, 0.374, 0.3701], ["Ge", 0.3711, 0.1271, 0.3688], ["Ge", 0.1359, 0.875, 0.3717], ["Ge", 0.3769, 0.6202, 0.3747], ["Ge", 0.623, 0.3775, 0.3676], ["Ge", 0.877, 0.1187, 0.371], ["Ge", 0.6183, 0.8736, 0.3692], ["Ge", 0.8686, 0.6304, 0.3676], ["Ge", 0.9976, 0.2493, 0.3294], ["Ge", 0.2511, 0.9998, 0.3284], ["Ge", 0.0018, 0.7553, 0.3295], ["Ge", 0.2522, 0.5001, 0.3301], ["Ge", 0.497, 0.2509, 0.3281], ["Ge", 0.75, 0.9964, 0.3291], ["Ge", 0.494, 0.7466, 0.3297], ["Ge", 0.7499, 0.5006, 0.3275], ["Ge", 0.125, 0.125, 0.2872], ["Ge", 0.375, 0.375, 0.2872], ["Ge", 0.125, 0.625, 0.2872], ["Ge", 0.375, 0.875, 0.2872], ["Ge", 0.625, 0.125, 0.2872], ["Ge", 0.875, 0.375, 0.2872], ["Ge", 0.625, 0.625, 0.2872], ["Ge", 0.875, 0.875, 0.2872], ["Ge", 0.0, 0.0, 0.2462], ["Ge", 0.25, 0.25, 0.2462], ["Ge", 0.0, 0.5, 0.2462], ["Ge", 0.25, 0.75, 0.2462], ["Ge", 0.5, 0.0, 0.2462], ["Ge", 0.75, 0.25, 0.2462], ["Ge", 0.5, 0.5, 0.2462], ["Ge", 0.75, 0.75, 0.2462], ["Ge", 0.125, 0.375, 0.2052], ["Ge", 0.375, 0.125, 0.2052], ["Ge", 0.125, 0.875, 0.2052], ["Ge", 0.375, 0.625, 0.2052], ["Ge", 0.625, 0.375, 0.2052], ["Ge", 0.875, 0.125, 0.2052], ["Ge", 0.625, 0.875, 0.2052], ["Ge", 0.875, 0.625, 0.2052], ["Ge", 0.0, 0.25, 0.1641], ["Ge", 0.25, 0.0, 0.1641], ["Ge", 0.0, 0.75, 0.1641], ["Ge", 0.25, 0.5, 0.1641], ["Ge", 0.5, 0.25, 0.1641], ["Ge", 0.75, 0.0, 0.1641], ["Ge", 0.5, 0.75, 0.1641], ["Ge", 0.75, 0.5, 0.1641], ["Ge", 0.125, 0.125, 0.1231], ["Ge", 0.375, 0.375, 0.1231], ["Ge", 0.125, 0.625, 0.1231], ["Ge", 0.375, 0.875, 0.1231], ["Ge", 0.625, 0.125, 0.1231], ["Ge", 0.875, 0.375, 0.1231], ["Ge", 0.625, 0.625, 0.1231], ["Ge", 0.875, 0.875, 0.1231], ["Ge", 0.0006, 0.9973, 0.0811], ["Ge", 0.2498, 0.2538, 0.0803], ["Ge", 0.0052, 0.4955, 0.0808], ["Ge", 0.2549, 0.7515, 0.0812], ["Ge", 0.4999, 0.9992, 0.0814], ["Ge", 0.7595, 0.2446, 0.0809], ["Ge", 0.5074, 0.4929, 0.081], ["Ge", 0.7527, 0.7526, 0.0827], ["Ge", 0.1258, 0.3727, 0.0349], ["Ge", 0.3861, 0.1361, 0.0411], ["Ge", 0.1339, 0.8829, 0.0404], ["Ge", 0.3895, 0.6287, 0.0417], ["Ge", 0.642, 0.3711, 0.0397], ["Ge", 0.8819, 0.1196, 0.037], ["Ge", 0.6331, 0.8793, 0.0411], ["Ge", 0.8883, 0.6359, 0.0439], ["Ge", 0.0195, 0.2196, 0.9916], ["Ge", 0.2467, 0.027, 0.0021], ["Ge", 0.0287, 0.7397, 0.0005], ["Ge", 0.2487, 0.5266, 0.0006], ["Ge", 0.5316, 0.2349, 0.9983], ["Ge", 0.734, 0.0143, 0.9963], ["Ge", 0.5391, 0.7304, 0.0004], ["Ge", 0.763, 0.5166, 0.0039], ["Nd", 0.9281, 0.2539, 0.5754], ["Nd", 0.3921, 0.896, 0.6547], ["In", 0.0723, 0.9945, 0.8237], ["O", 0.6439, 0.3398, 0.5274], ["Nd", 0.8161, 0.4322, 0.4971], ["O", 0.0966, 0.5163, 0.6242], ["O", 0.0674, 0.3168, 0.7058], ["O", 0.6706, 0.6352, 0.599], ["O", 0.7833, 0.7571, 0.708], ["O", 0.3101, 0.5115, 0.9537], ["O", 0.4297, 0.3808, 0.8843], ["O", 0.6214, 0.8713, 0.563], ["O", 0.1827, 0.006, 0.5432], ["Nd", 0.3405, 0.7871, 0.8374], ["Nd", 0.059, 0.0833, 0.6854], ["In", 0.5289, 0.7134, 0.5723], ["Nd", 0.9094, 0.233, 0.7869], ["O", 0.0461, 0.7935, 0.538], ["O", 0.2189, 0.6051, 0.549], ["O", 0.8811, 0.0283, 0.8249], ["Nd", 0.4558, 0.2744, 0.6665], ["O", 0.766, 0.9468, 0.9514], ["Nd", 0.903, 0.8434, 0.7567], ["O", 0.9488, 0.2509, 0.5051], ["Nd", 0.1466, 0.6387, 0.9106], ["O", 0.3786, 0.8195, 0.7192], ["O", 0.5829, 0.8637, 0.6711], ["O", 0.8652, 0.0599, 0.5535], ["Nd", 0.3764, 0.5818, 0.7259], ["O", 0.3738, 0.7657, 0.6009], ["O", 0.3465, 0.2918, 0.8039], ["O", 0.2791, 0.3155, 0.6321], ["O", 0.4527, 0.7406, 0.5155], ["O", 0.6144, 0.1236, 0.4243], ["Nd", 0.2791, 0.1384, 0.5908], ["Nd", 0.2244, 0.9264, 0.748], ["Nd", 0.59, 0.3456, 0.7595], ["O", 0.3672, 0.194, 0.5313], ["O", 0.2527, 0.6201, 0.6751], ["O", 0.6515, 0.6188, 0.9843], ["O", 0.611, 0.5653, 0.7324], ["O", 0.0559, 0.8761, 0.7091], ["Nd", 0.0664, 0.5698, 0.8008], ["O", 0.4795, 0.3135, 0.9588], ["O", 0.6343, 0.2381, 0.7006], ["O", 0.6884, 0.5161, 0.8934], ["O", 0.2401, 0.8166, 0.8942], ["O", 0.872, 0.1277, 0.7135], ["Nd", 0.2097, 0.2931, 0.7542], ["O", 0.4549, 0.675, 0.7908], ["O", 0.6996, 0.8094, 0.8828], ["O", 0.2515, 0.0951, 0.7125], ["O", 0.2919, 0.279, 0.4562], ["Nd", 0.5091, 0.5414, 0.927], ["Nd", 0.5976, 0.8738, 0.4946], ["O", 0.8464, 0.4991, 0.9617], ["O", 0.9806, 0.9642, 0.4576], ["O", 0.464, 0.0794, 0.6298], ["O", 0.4629, 0.5324, 0.5596], ["O", 0.5085, 0.7608, 0.9518], ["O", 0.4914, 0.4449, 0.6366], ["O", 0.2677, 0.9809, 0.8136], ["O", 0.7578, 0.2748, 0.453], ["O", 0.9518, 0.6125, 0.8868], ["Nd", 0.1651, 0.1796, 0.5036], ["O", 0.1289, 0.2506, 0.5641], ["O", 0.6443, 0.0689, 0.5119], ["O", 0.0658, 0.0298, 0.8829], ["O", 0.7294, 0.7773, 0.7937], ["Nd", 0.2862, 0.3066, 0.9253], ["Nd", 0.6704, 0.0597, 0.5842], ["Nd", 0.2519, 0.8176, 0.5343], ["Nd", 0.316, 0.5406, 0.6123], ["O", 0.1273, 0.4199, 0.9069], ["O", 0.8633, 0.4402, 0.565], ["Nd", 0.999, 0.6032, 0.5696], ["O", 0.0761, 0.1127, 0.7754], ["Nd", 0.6375, 0.3067, 0.8662], ["O", 0.137, 0.6305, 0.986], ["O", 0.6689, 0.9712, 0.7504], ["O", 0.0999, 0.6457, 0.4185], ["O", 0.8766, 0.6273, 0.5147], ["Nd", 0.7551, 0.7649, 0.641], ["O", 0.63, 0.6225, 0.4311], ["O", 0.6689, 0.0905, 0.8843], ["O", 0.8696, 0.5246, 0.6733], ["O", 0.9848, 0.2277, 0.6395], ["O", 0.4948, 0.9317, 0.8494], ["O", 0.6183, 0.1133, 0.9787], ["O", 0.0456, 0.3697, 0.797], ["Nd", 0.6978, 0.0445, 0.6905], ["O", 0.9638, 0.7457, 0.6202], ["O", 0.076, 0.8291, 0.7951], ["Nd", 0.9275, 0.4108, 0.9053], ["Nd", 0.8316, 0.3161, 0.6805], ["O", 0.7681, 0.8068, 0.4538], ["Nd", 0.3995, 0.1231, 0.8335], ["O", 0.7987, 0.382, 0.7483], ["In", 0.7954, 0.5663, 0.7272], ["O", 0.9878, 0.7745, 0.9531], ["Nd", 0.6403, 0.6436, 0.8365], ["O", 0.1495, 0.1321, 0.976], ["In", 0.1133, 0.3554, 0.6499], ["Nd", 0.8107, 0.7033, 0.9255], ["O", 0.8447, 0.2692, 0.863], ["Nd", 0.3717, 0.484, 0.8277], ["O", 0.728, 0.2495, 0.616], ["Nd", 0.9996, 0.9341, 0.5881], ["O", 0.9584, 0.639, 0.7469], ["O", 0.2342, 0.5169, 0.7674], ["O", 0.4596, 0.9669, 0.4544], ["O", 0.9498, 0.5038, 0.4515], ["O", 0.1268, 0.1312, 0.4292], ["Nd", 0.5168, 0.2337, 0.4903], ["O", 0.3146, 0.9627, 0.9622], ["O", 0.4039, 0.3729, 0.724], ["Nd", 0.8699, 0.0851, 0.898], ["O", 0.2433, 0.7397, 0.4684], ["Nd", 0.3671, 0.5564, 0.5037], ["Nd", 0.6821, 0.9803, 0.8197], ["Nd", 0.5643, 0.9358, 0.9147], ["In", 0.2173, 0.9859, 0.9118], ["Nd", 0.9684, 0.7392, 0.4752], ["O", 0.5867, 0.4463, 0.8185], ["O", 0.2147, 0.6114, 0.8459], ["O", 0.6032, 0.1886, 0.8099], ["Nd", 0.0466, 0.6566, 0.6778], ["O", 0.1518, 0.0026, 0.6274], ["O", 0.3231, 0.1258, 0.8943], ["O", 0.4882, 0.4475, 0.4581], ["O", 0.9467, 0.2311, 0.9466], ["Nd", 0.5871, 0.7818, 0.7394], ["Nd", 0.6429, 0.432, 0.5883], ["O", 0.464, 0.6396, 0.8719], ["O", 0.802, 0.9657, 0.6301], ["Nd", 0.8366, 0.0992, 0.4873]]}, "structure_after_r2scan": {"lattice_angstrom": [[11.361, 0.0, 0.0], [0.0, 11.361, 0.0], [0.0, 0.0, 34.61]], "sites_fractional": [["Ge", 0.0133, 0.0281, 0.4134], ["Ge", 0.2332, 0.2336, 0.4108], ["Ge", 0.9996, 0.518, 0.4061], ["Ge", 0.2125, 0.7339, 0.4207], ["Ge", 0.502, 0.0137, 0.4077], ["Ge", 0.7101, 0.2346, 0.4088], ["Ge", 0.5131, 0.5206, 0.4158], ["Ge", 0.7186, 0.7404, 0.4142], ["Ge", 0.1257, 0.3793, 0.3709], ["Ge", 0.3653, 0.1243, 0.3681], ["Ge", 0.1238, 0.8802, 0.3742], ["Ge", 0.3651, 0.6283, 0.3767], ["Ge", 0.6146, 0.384, 0.3699], ["Ge", 0.8671, 0.1286, 0.3718], ["Ge", 0.6195, 0.8768, 0.3694], ["Ge", 0.8623, 0.6333, 0.3694], ["Ge", 0.9979, 0.2519, 0.3298], ["Ge", 0.246, 0.9962, 0.3283], ["Ge", 0.9984, 0.7542, 0.3301], ["Ge", 0.2522, 0.5017, 0.3298], ["Ge", 0.4957, 0.2509, 0.3287], ["Ge", 0.7506, 0.9981, 0.3288], ["Ge", 0.4929, 0.7481, 0.3303], ["Ge", 0.7469, 0.5007, 0.3283], ["Ge", 0.125, 0.125, 0.2872], ["Ge", 0.375, 0.375, 0.2872], ["Ge", 0.125, 0.625, 0.2872], ["Ge", 0.375, 0.875, 0.2872], ["Ge", 0.625, 0.125, 0.2872], ["Ge", 0.875, 0.375, 0.2872], ["Ge", 0.625, 0.625, 0.2872], ["Ge", 0.875, 0.875, 0.2872], ["Ge", 0.0, 0.0, 0.2462], ["Ge", 0.25, 0.25, 0.2462], ["Ge", 0.0, 0.5, 0.2462], ["Ge", 0.25, 0.75, 0.2462], ["Ge", 0.5, 0.0, 0.2462], ["Ge", 0.75, 0.25, 0.2462], ["Ge", 0.5, 0.5, 0.2462], ["Ge", 0.75, 0.75, 0.2462], ["Ge", 0.125, 0.375, 0.2052], ["Ge", 0.375, 0.125, 0.2052], ["Ge", 0.125, 0.875, 0.2052], ["Ge", 0.375, 0.625, 0.2052], ["Ge", 0.625, 0.375, 0.2052], ["Ge", 0.875, 0.125, 0.2052], ["Ge", 0.625, 0.875, 0.2052], ["Ge", 0.875, 0.625, 0.2052], ["Ge", 0.0, 0.25, 0.1641], ["Ge", 0.25, 0.0, 0.1641], ["Ge", 0.0, 0.75, 0.1641], ["Ge", 0.25, 0.5, 0.1641], ["Ge", 0.5, 0.25, 0.1641], ["Ge", 0.75, 0.0, 0.1641], ["Ge", 0.5, 0.75, 0.1641], ["Ge", 0.75, 0.5, 0.1641], ["Ge", 0.125, 0.125, 0.1231], ["Ge", 0.375, 0.375, 0.1231], ["Ge", 0.125, 0.625, 0.1231], ["Ge", 0.375, 0.875, 0.1231], ["Ge", 0.625, 0.125, 0.1231], ["Ge", 0.875, 0.375, 0.1231], ["Ge", 0.625, 0.625, 0.1231], ["Ge", 0.875, 0.875, 0.1231], ["Ge", 0.0003, 0.9954, 0.0809], ["Ge", 0.2485, 0.253, 0.0803], ["Ge", 0.0057, 0.495, 0.0804], ["Ge", 0.254, 0.7511, 0.0805], ["Ge", 0.501, 0.9966, 0.0815], ["Ge", 0.7585, 0.2459, 0.0814], ["Ge", 0.506, 0.4952, 0.0812], ["Ge", 0.7528, 0.7525, 0.0821], ["Ge", 0.1262, 0.3721, 0.0334], ["Ge", 0.3819, 0.1301, 0.0421], ["Ge", 0.1288, 0.8784, 0.0383], ["Ge", 0.3881, 0.6272, 0.0402], ["Ge", 0.6395, 0.3724, 0.0403], ["Ge", 0.8786, 0.1185, 0.0375], ["Ge", 0.6323, 0.878, 0.0392], ["Ge", 0.8857, 0.6322, 0.043], ["Ge", 0.0183, 0.215, 0.9921], ["Ge", 0.2449, 0.0237, 0.0008], ["Ge", 0.0235, 0.7316, 0.9979], ["Ge", 0.2492, 0.5248, 0.9982], ["Ge", 0.5229, 0.2373, 0.0013], ["Ge", 0.7284, 0.0215, 0.995], ["Ge", 0.5383, 0.7273, 0.9985], ["Ge", 0.7596, 0.5151, 0.0025], ["Nd", 0.9175, 0.2628, 0.5768], ["Nd", 0.3804, 0.9106, 0.6594], ["In", 0.0656, 0.9867, 0.8203], ["O", 0.6287, 0.3654, 0.5258], ["Nd", 0.8152, 0.4324, 0.4984], ["O", 0.0786, 0.5127, 0.623], ["O", 0.0955, 0.2784, 0.7057], ["O", 0.6473, 0.6412, 0.6023], ["O", 0.7762, 0.7277, 0.705], ["O", 0.3075, 0.512, 0.9511], ["O", 0.4389, 0.3764, 0.8859], ["O", 0.6076, 0.8766, 0.5657], ["O", 0.2014, 0.0227, 0.5373], ["Nd", 0.3349, 0.775, 0.8377], ["Nd", 0.0592, 0.0799, 0.6861], ["In", 0.5042, 0.7261, 0.577], ["Nd", 0.9053, 0.2105, 0.7772], ["O", 0.0292, 0.8111, 0.542], ["O", 0.1981, 0.6082, 0.5511], ["O", 0.8757, 0.0353, 0.8219], ["Nd", 0.4412, 0.2714, 0.6653], ["O", 0.7629, 0.9644, 0.9493], ["Nd", 0.8917, 0.8189, 0.7554], ["O", 0.9334, 0.2585, 0.5078], ["Nd", 0.1459, 0.6247, 0.9089], ["O", 0.3713, 0.7923, 0.7208], ["O", 0.5734, 0.8671, 0.6752], ["O", 0.8467, 0.0713, 0.5572], ["Nd", 0.3634, 0.5672, 0.7263], ["O", 0.3489, 0.7916, 0.6032], ["O", 0.3509, 0.28, 0.8064], ["O", 0.2613, 0.3173, 0.6321], ["O", 0.4308, 0.7568, 0.5187], ["O", 0.5938, 0.1347, 0.4244], ["Nd", 0.2629, 0.1455, 0.5903], ["Nd", 0.2115, 0.8967, 0.7456], ["Nd", 0.5744, 0.3267, 0.7588], ["O", 0.3545, 0.2267, 0.5335], ["O", 0.2317, 0.5951, 0.677], ["O", 0.6458, 0.6125, 0.9823], ["O", 0.5989, 0.5538, 0.7311], ["O", 0.0414, 0.8598, 0.708], ["Nd", 0.0589, 0.5532, 0.8034], ["O", 0.4606, 0.3179, 0.9641], ["O", 0.6138, 0.2176, 0.6998], ["O", 0.6868, 0.5259, 0.8922], ["O", 0.2311, 0.8066, 0.8934], ["O", 0.8671, 0.1271, 0.7135], ["Nd", 0.2039, 0.2954, 0.7604], ["O", 0.4465, 0.6556, 0.7917], ["O", 0.7049, 0.8056, 0.8795], ["O", 0.2597, 0.0383, 0.7025], ["O", 0.2972, 0.2673, 0.4551], ["Nd", 0.5073, 0.5378, 0.9254], ["Nd", 0.5828, 0.8811, 0.4979], ["O", 0.8408, 0.4928, 0.9601], ["O", 0.9573, 0.9806, 0.4586], ["O", 0.4486, 0.0864, 0.6275], ["O", 0.4451, 0.5475, 0.5629], ["O", 0.5072, 0.758, 0.9503], ["O", 0.4771, 0.4378, 0.6352], ["O", 0.2625, 0.9616, 0.8103], ["O", 0.7384, 0.2729, 0.4569], ["O", 0.9585, 0.5901, 0.8816], ["Nd", 0.1623, 0.1925, 0.5045], ["O", 0.1144, 0.2552, 0.5644], ["O", 0.6235, 0.0781, 0.5144], ["O", 0.0562, 0.0204, 0.88], ["O", 0.7181, 0.759, 0.793], ["Nd", 0.2927, 0.2988, 0.9234], ["Nd", 0.6513, 0.0677, 0.5855], ["Nd", 0.2376, 0.8286, 0.5414], ["Nd", 0.296, 0.5246, 0.6137], ["O", 0.1291, 0.4061, 0.9085], ["O", 0.8489, 0.4484, 0.5661], ["Nd", 0.989, 0.609, 0.5699], ["O", 0.0803, 0.0994, 0.7698], ["Nd", 0.6302, 0.2908, 0.8618], ["O", 0.1356, 0.6268, 0.9843], ["O", 0.6876, 0.9466, 0.7506], ["O", 0.0763, 0.6492, 0.425], ["O", 0.8915, 0.6217, 0.5106], ["Nd", 0.735, 0.7703, 0.6413], ["O", 0.6192, 0.6291, 0.432], ["O", 0.6629, 0.0809, 0.8804], ["O", 0.8828, 0.4897, 0.678], ["O", 0.967, 0.2291, 0.6412], ["O", 0.4922, 0.9159, 0.8476], ["O", 0.6133, 0.1225, 0.9802], ["O", 0.0336, 0.3562, 0.7952], ["Nd", 0.692, 0.0345, 0.6935], ["O", 0.9376, 0.7426, 0.6217], ["O", 0.0613, 0.8189, 0.7941], ["Nd", 0.9309, 0.3969, 0.9075], ["Nd", 0.8058, 0.2987, 0.6769], ["O", 0.756, 0.8113, 0.4586], ["Nd", 0.394, 0.1007, 0.8312], ["O", 0.7791, 0.36, 0.7466], ["In", 0.7869, 0.5432, 0.7276], ["O", 0.9766, 0.7555, 0.9507], ["Nd", 0.6251, 0.6307, 0.834], ["O", 0.1505, 0.1347, 0.977], ["In", 0.0939, 0.3581, 0.6531], ["Nd", 0.8128, 0.6788, 0.9169], ["O", 0.8304, 0.2684, 0.8702], ["Nd", 0.3711, 0.4756, 0.8281], ["O", 0.7096, 0.2593, 0.6151], ["Nd", 0.9646, 0.9363, 0.5932], ["O", 0.9471, 0.6204, 0.7503], ["O", 0.2297, 0.5019, 0.7711], ["O", 0.4589, 0.9505, 0.4509], ["O", 0.9373, 0.4629, 0.4468], ["O", 0.1174, 0.137, 0.4304], ["Nd", 0.5045, 0.2503, 0.4917], ["O", 0.3063, 0.9612, 0.9599], ["O", 0.3936, 0.359, 0.7249], ["Nd", 0.8628, 0.0848, 0.8962], ["O", 0.2178, 0.7532, 0.4717], ["Nd", 0.3509, 0.573, 0.5076], ["Nd", 0.6819, 0.9653, 0.8185], ["Nd", 0.5723, 0.9208, 0.9102], ["In", 0.2099, 0.9783, 0.9089], ["Nd", 0.97, 0.7639, 0.4792], ["O", 0.5819, 0.4345, 0.8167], ["O", 0.2133, 0.5998, 0.8463], ["O", 0.594, 0.1687, 0.8068], ["Nd", 0.0271, 0.6468, 0.6766], ["O", 0.1213, 0.014, 0.6236], ["O", 0.317, 0.1188, 0.8911], ["O", 0.4635, 0.4627, 0.4596], ["O", 0.9433, 0.2219, 0.9477], ["Nd", 0.5827, 0.7642, 0.7382], ["Nd", 0.6278, 0.4416, 0.5873], ["O", 0.4565, 0.6354, 0.872], ["O", 0.7819, 0.9695, 0.6317], ["Nd", 0.8207, 0.1086, 0.4917]]}, "definitions": "The barrier for holes is the channel's valence edge less the insulator's, and that for electrons is the insulator's conduction edge less the channel's. By our own rule, the glass's valence edge passes over one filled level for every 20 anions, which in oxides usually puts it 0.2 to 0.7 eV under the highest, and with nitrogen can put it further. Its conduction edge passes over up to as many empty levels that are spread over fewer than ten atoms.", "run_times": ["r²SCAN and HSE06 on the channel's crystal in our DFT code (8 atoms): 44 s on 16 vCPUs (Intel Xeon).", "melt, quench and vibrations of the glass with PET-MAD, 6 runs (95 atoms): 1,326 to 1,377 s each on 4 vCPUs (AMD EPYC).", "r²SCAN relaxation of the glass in our DFT code, 6 runs (95 atoms): 189 to 937 s each on 16 vCPUs (AMD EPYC).", "levels of the glass in our DFT code, once with HSE06 and twice with dielectric-dependent PBE0, 6 runs (95 atoms): 258 to 744 s each on 16 vCPUs (AMD EPYC, Intel Xeon).", "melt and quench of the insulator on the channel with PET-MAD, 10 runs (224 atoms): 914 to 1,237 s each on 16 vCPUs (AMD EPYC, Intel Xeon).", "r²SCAN relaxation of the stack in our DFT code, 10 runs (224 atoms): 381 to 754 s each on 16 vCPUs (AMD EPYC, Intel Xeon)."]}